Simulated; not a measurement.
{"formula": "La3Ir7Ga2", "space_group": "R-3m", "property": "optical response and colour of a metal", "method": {"name": "r²SCAN", "program": "dft", "known_error": "In our tests on 21 metals, its reflectance near 633 nm missed the measured one by 4 percentage points in the median, but by 19 to 28 in copper, TiN and AuAl₂, and in an earlier test by 38 in VN."}, "notes": ["The spectrum is that of independent particles, without local fields or spin–orbit coupling. The free electrons' damping isn't calculated, but taken as 0.1 eV. The transitions between bands are smeared by 0.1 eV, and their lifetimes, which would smooth peaks and dips, are left out.", "A reflectance is a flat surface's at normal incidence, and the colour is that of its mirror reflection in daylight. They and ε are means over polarisations. The film is free-standing and has that mean ε, and the sunlight is AM1.5G. The sphere is far smaller than the wavelength, and a value for a range is a mean over photon energy.", "r²SCAN misplaces the f levels of La, so the transitions from or to them are unreliable.", "The lowest plasmon is taken as the first energy at which ε₁ rises through zero with an ε₂ under 2, or under 5 if that zero is sharp. The strongest peak of energy loss can lie far higher. Over 8 eV ε₁ often grazes zero, so the plasmon can be many eV wide, and another zero could have counted. Its energy hasn't been tested against measurement."], "values": {"unscreened_plasma_energy_of_free_electrons_eV": 2.08, "polarisation_of_plasmon_and_onset": "none, as they are those of the mean ε", "lowest_plasmon_eV": 12.96, "interband_onset_eV": null, "reflectance_percent": {"450 nm": 57, "550 nm": 62, "633 nm": 65, "650 nm": 65}, "permittivity_at_633_nm": {"ε1": -7.5, "ε2": 30}, "interband_ε2": {"0.5 eV": 77, "0.75 eV": 64, "1 eV": 53, "1.25 eV": 44, "1.5 eV": 49, "2 eV": 28, "3 eV": 14, "5 eV": 8.7}, "plasmonic_quality_−ε1/ε2_at_633_nm": 0.25, "colour_CIELAB": {"L*": 83, "a*": 0, "b*": 5, "C*": 5}, "sunlight_absorbed_by_an_opaque_piece_percent": 37, "daylight_through_a_10_nm_film_percent": 18, "width_of_hyperbolic_range_eV": 0.0, "absorption_of_a_small_sphere_in_water_um2_per_um3": {"400 to 700 nm": 14, "700 to 1350 nm": 3.2}, "mean_interband_ε2_from_800_to_2500_nm": 55}, "structure": {"cell": {"a": 5.549, "c": 24.749}, "sites": [["La", "3a", 0, 0, 0], ["La", "6c", 0, 0, 0.1406], ["Ir", "3b", 0, 0, 0.5], ["Ir", "18h", 0.1646, 0.8354, 0.2527], ["Ga", "6c", 0, 0, 0.3353]], "relaxed_in": "r²SCAN", "starting_structure": "a calculated one from the Alexandria database"}, "ground_state": {"method": "r²SCAN", "program": "dft", "energy_above_hull_meV_per_atom": 0, "magnetic_order": "none"}, "notes_on_the_results": {"notes": ["The mean ε₁ first rises through zero at 0.25 eV, but with an ε₂ of 138 that is too damped to count as a plasmon. The lowest zero that is sharp, or has little loss, is the plasmon at 12.96 eV.", "The mean ε₂ of the transitions between bands is already over 1 at 0.3 eV, the lowest energy that is looked at, so no onset is given. A clear window, in which it stays under 1 just above the plasmon, is looked for only where the plasmon lies under 5 eV.", "At 633 nm, by axis, ε is −1.0 + 31i across c and −20 + 29i along c. Depending on the polarisation, it reflects 61% across c and 74% along c, a contrast of 13 points.", "The absorption of a small sphere of it in water has no strong, clear peak between 0.5 and 5 eV, but rises to 59 μm² per μm³ by 5 eV. The sphere's plasmon needs ε₁ near −3.5 and a small ε₂.", "From 1.47 eV to 1.92 eV, ε₁ is negative for one polarisation and positive for another. But to count as hyperbolic it has to be larger in size than ε₂ in both, and no such range is 0.05 eV wide. Within that stretch it comes nearest at 1.72 eV, where ε is 5.3 + 31i across c and −29 + 44i along c."]}, "run_times": {"this_property": ["r²SCAN single point with independent-particle optics (12 atoms, 320 k-points, 226 bands, k·p interpolation between the k-points): 3.3 min on 4 vCPUs (AMD EPYC)."]}}